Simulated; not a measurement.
{"formula": "BiInCl6", "space_group": "C2", "property": "relaxed structure and formation energy", "method": {"name": "r²SCAN+rVV10", "program": "dft", "known_error": "On layered crystals in our tests, it missed measured formation enthalpies by 0.08 eV per atom and volumes by 1.9% on average. Its competing phases and elements may have used any of our builds. Put on one zero, their energies agreed within 0.13 meV per atom in nine of ten, but about one magnetic run in fifty ended in another state."}, "notes": ["A learned potential took the relaxation's first steps, and DFT finished it. No distortion of lower symmetry was looked for, except any that an order of spins or orbitals brings, so the crystal may be unstable against one.", "The values with spin–orbit coupling rest on a further run, with no atom moved. All the others leave it out. In our tests on four compounds of Pb, formation energies lay 0.12 eV per atom below measured enthalpies on average without the coupling, and 0.03 below with it.", "The hull is built from a list of measured and predicted phases of these elements, in the same method. Most of those were relaxed by a learned potential and then loosely by DFT, which in a few left the potential's cell as it was.", "Without spin–orbit coupling, which lowers free atoms of Tl, Pb, Bi and Po, the cohesive energy is too high.", "A label such as Cl1 counts that element's sites, in the structure's order.", "Through its 6 Cl, Bi shares edges with 3 In. Through its 6 Cl, In shares edges with 3 Bi.", "The formation energy is relative to rhombohedral Bi, fcc In and Cl₂ molecules.", "Our list of phases has no other structure of this formula, so none was compared.", "Without spin–orbit coupling, the gap in r²SCAN+rVV10 of a compound of Pb, Bi or Po can be far wider than the real one, as it is in PbTe and Bi₂Te₃.", "With spin–orbit coupling a gap in r²SCAN+rVV10 is usually too narrow, so it needn't be nearer the real one than the gap without."], "structure": {"cell": {"a": 6.697, "b": 11.622, "c": 6.297, "beta": 110.55}, "sites": [["Bi", "2a", 0, 0, 0], ["In", "2a", 0, 0.3318, 0], ["Cl", "4c", 0.2299, 0.1769, 0.2536], ["Cl", "4c", 0.2297, 0.3342, 0.7562], ["Cl", "4c", 0.24, 0.4852, 0.2495]], "relaxed_in": "r²SCAN+rVV10", "before_relaxation": {"source": "a calculated one from the Open Quantum Materials Database", "space_group": "C2", "cell": {"a": 6.78, "b": 11.749, "c": 6.477, "beta": 110.47}, "sites": [["Bi", "2a", 0, 0, 0], ["In", "2a", 0, 0.3324, 0], ["Cl", "4c", 0.2285, 0.1768, 0.2456], ["Cl", "4c", 0.2287, 0.3363, 0.7601], ["Cl", "4c", 0.2409, 0.4848, 0.2434]]}}, "values": {"formation_energy_eV_per_atom": -1.329, "energy_above_hull_meV_per_atom": 17, "cohesive_energy_eV_per_atom": 2.96, "band_gap_eV": 3.91, "gap_is_direct": false, "least_direct_gap_eV": 4.1, "density_g_per_cm3": 3.88, "volume_Å3_per_atom": 28.68, "magnetic_order": "none", "formation_energy_with_spin_orbit_eV_per_atom": -1.273, "band_gap_with_spin_orbit_eV": 3.12, "least_direct_gap_with_spin_orbit_eV": 3.24, "dimensions_of_bonding": 2, "is_polar": true, "nearest_neighbours_Å": {"In–Cl": 2.53, "Bi–Cl": 2.72}, "neighbours": {"Bi": "6 Cl (4 at 2.72 and 2 at 2.73 Å) [BiCl₆ octahedron, angles 81 to 94°]", "In": "6 Cl (2 at 2.53 and 4 at 2.54 Å) [InCl₆ octahedron]", "Cl1": "1 In at 2.54 Å and 1 Bi at 2.72 Å (In–Cl–Bi 94°)", "Cl2": "1 In at 2.53 Å and 1 Bi at 2.72 Å (In–Cl–Bi 95°)", "Cl3": "1 In at 2.54 Å and 1 Bi at 2.73 Å (In–Cl–Bi 95°)"}, "shortest_distances_of_other_pairs_Å": {"Bi–In": 3.86}, "lowest_mixture_of_other_formulas": [{"formula": "BiCl3", "space_group": "Cmc2_1", "share_of_atoms": 0.5, "formation_energy_eV_per_atom": -1.23, "structure_is_from": "our own calculations"}, {"formula": "InCl3", "space_group": "C2/m", "share_of_atoms": 0.5, "formation_energy_eV_per_atom": -1.461, "structure_is_by_analogy": true}], "energy_above_that_mixture_meV_per_atom": 17}, "notes_on_the_results": {"notes": ["The strongest bonds, judged by their lengths, form layers, and the shortest contact between those is Cl–Cl at 3.59 Å.", "The relaxed crystal is itself among the listed phases, one from OQMD.", "No moments survive from a start with parallel spins.", "The band gap is indirect, from a point near k = (0.21, 0.05, 0.26) to Γ. The least direct gap lies at a point near k = (0.05, 0, 0.21). Here k is in the reciprocal axes of the conventional cell."]}, "run_times": {"relaxation_and_ground_state": ["The learned potential PET-MAD, first guess at the structure, which DFT may not use (8 atoms): 13 s on 4 vCPUs (AMD EPYC).", "r²SCAN+rVV10 single point, 2 runs (8 atoms): 6 s (30 k-points) and 11 s (36 k-points, spin-polarised) on 4 vCPUs (AMD EPYC).", "r²SCAN+rVV10 relaxation (8 atoms, 36 k-points, 6 steps): 23 s on 4 vCPUs (Intel Xeon).", "r²SCAN+rVV10 relaxation (8 atoms, 180 k-points, 4 steps): 19 s on 16 vCPUs (Intel Xeon).", "r²SCAN+rVV10 single point with band energies (8 atoms, 36 k-points, bands at 98 k-points): 12 s on 16 vCPUs (Intel Xeon).", "r²SCAN+rVV10 single point with band energies, 2 runs (8 atoms, 36 k-points): 11 s (bands at 34 k-points) and 20 s (bands at 32 k-points) on 4 vCPUs.", "r²SCAN+rVV10+SOC single point with band energies, 2 runs (8 atoms, 30 k-points): 13 s (bands at 13 k-points) and 19 s (with a search for the band edges over many further k-points) on 16 vCPUs (Intel Xeon).", "Together these used 22 vCPU-minutes."]}}